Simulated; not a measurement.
{"material": "MoP on Ge(001)", "family": "metallic compounds on silicon and germanium", "design": {"semiconductor": "Ge", "face": "(001)", "contact": "MoP"}, "name": "MoP on Ge(001)", "semiconductor": "Ge", "semiconductor_face": "(001)", "contact": "MoP", "contact_structure": "relaxed from COD 1539074", "contact_space_group": "P-6m2", "spin": "none, so any magnetic order is left out", "terminating_element": null, "segregated_element": null, "method": "Periodic cells of alternating semiconductor and contact, each with two interfaces and its own orientation of the contact, which takes the strain. The learned potential PET-MAD chose each cell's endings and arrangement. Our DFT code then relaxed all but the semiconductor's middle in r²SCAN (PAW, 480 eV). A barrier joins r²SCAN's Fermi level to the bulk's HSE06 band edges through the electrostatic potential in that middle, with spin–orbit coupling in the valence edge. It and the interface energy are means of the cell's two interfaces. The interface energy is against the bulk semiconductor and the strained contact, whose strain energy is the learned potential's, at the chemical potentials given, which are in the middle of any range that is left free, and against the pure element for any added atoms. That with no reservoir has each cell at the potentials that favour it least, of those that the two crystals allow. A relaxation has settled once its forces are under 0.12 eV/Å and the next step promises under 0.03 eV, or once they are under 0.35 eV/Å and two steps have gained under 0.03 eV.", "check_against_measurements": {"summary": "This method failed its comparison with measurements on such contacts. Against published barriers of 12 compound contacts on Si and Ge, half of them sputtered nitrides and most with one reading, it was 0.30 eV off (root mean square). The difference between two contacts was 0.36 eV off, which is worse than the 0.26 eV of predicting none, and had the right sign in only 7 of 18 pairs that differ by 0.2 eV or more. Three of the nitrides, including the worst miss, had an amorphous layer at the interface, which the calculation lacks, but it fails without them too. SiGe and interface energies are unchecked. So these values are this method's, and aren't known to be a real contact's.", "properties": {}}, "known_limit": "In the comparison with measurements, six of the seven contacts on Ge whose electron barriers were calculated under 0.35 eV measure 0.49 to 0.60 eV. So a low calculated electron barrier on Ge, or a high one for holes, is probably not a real contact's.", "notes": ["every interface is clean and at 0 K; the search lets the outer 3 to 4 Å of each crystal mix, which for a reactive metal can take up most or all of the contact, as that may be only 11 Å thick", "the search is short and can miss the lowest arrangement, and the barriers have no image lowering or band bending", "the k-mesh is shifted to leave out the zone's centre, so states at a band's very edge aren't sampled; a negative barrier means that the Fermi level lies in the band, and its size is rough", "VASP supplied the band edges' small steps from the k-mesh to the true extrema, and the spin–orbit shift"], "electron_barrier_eV": 0.47, "hole_barrier_eV": 0.18, "hse06_band_gap_eV": 0.65, "interface_energy_J_per_m2": 1.23, "interface_energy_with_no_reservoir_J_per_m2": 1.85, "values_are": "means over the cells", "cells_without_a_result": 0, "barrier_standard_error_eV": 0.1, "barrier_standard_error_is": "from the 0.14 eV by which such a contact's cells usually scatter", "chemical_potentials_against_the_elements_eV": {"Ge": 0.0, "Mo": -0.71, "P": -0.71}, "cells": [{"contact_face": "(0001)", "contact_strains_percent": [1.3, -2.5], "area_angstrom2": 80.5, "formula": "Ge95Mo36P45", "electron_barrier_eV": 0.43, "hole_barrier_eV": 0.22, "interface_energy_J_per_m2": 1.31, "k_mesh": [6, 2, 1], "largest_force_eV_per_angstrom": 0.045, "relaxation_settled": true, "thickest_mixed_layer_angstrom": 0.0, "contact_atoms": 81, "contact_atoms_over_3.6_angstrom_from_the_semiconductors": 63, "structure_from_the_learned_potential": {"lattice_angstrom": [[4.013, 4.013, 0.0], [-12.04, 8.027, 0.0], [-2.645, 2.612, 42.512]], "species": ["P", "P", "P", "P", "P", "P", "P", "P", "P", "Mo", "Mo", "Mo", "Mo", "Mo", "Mo", "Mo", "Mo", "Mo", "P", "P", "P", "P", "P", "P", "P", "P", "P", "Ge", "Ge", "Ge", "Ge", "Ge", "Ge", "Ge", "Ge", "Ge", "Ge", "Ge", "Ge", "Ge", "Ge", "Ge", "Ge", "Ge", "Ge", "Ge", "Ge", "Ge", "Ge", "Ge", "Ge", "Ge", "Ge", "Ge", "Ge", "Ge", "Ge", "Ge", "Ge", "Ge", "Ge", "Ge", "Ge", "Ge", "Ge", "Ge", "Ge", "Ge", "Ge", "Ge", "Ge", "Ge", "Ge", "Ge", "Ge", "Ge", "Ge", "Ge", "Ge", "Ge", "Ge", "Ge", "Ge", "Ge", "Ge", "Ge", "Ge", "Ge", "Ge", "Ge", "Ge", "Ge", "Ge", "Ge", "Ge", "Ge", "Ge", "Ge", "Ge", "Ge", "Ge", "Ge", "Ge", "Ge", "Ge", "Ge", "Ge", "Ge", "Ge", "Ge", "Ge", "Ge", "Ge", "Ge", "Ge", "Ge", "Ge", "Ge", "Ge", "Ge", "Ge", "Ge", "P", "P", "P", "P", "P", "P", "P", "P", "P", "Mo", "Mo", "Mo", "Mo", "Mo", "Mo", "Mo", "Mo", "Mo", "P", "P", "P", "P", "P", "P", "P", "P", "P", "Mo", "Mo", "Mo", "Mo", "Mo", "Mo", "Mo", "Mo", "Mo", "P", "P", "P", "P", "P", "P", "P", "P", "P", "Mo", "Mo", "Mo", "Mo", "Mo", "Mo", "Mo", "Mo", "Mo"], "cartesian_positions_angstrom": [[-6.389, 6.375, -18.072], [-1.94, 1.915, -18.064], [1.204, 2.816, -18.062], [-5.505, 9.496, -18.061], [-7.707, 11.736, -18.047], [-1.047, 5.044, -18.036], [-8.609, 8.61, -18.047], [-4.143, 4.149, -18.031], [-3.268, 7.26, -18.036], [-0.601, 3.228, -16.493], [-8.177, 6.785, -16.481], [-5.956, 4.6, -16.465], [-5.085, 7.713, -16.468], [2.526, 4.162, -16.46], [0.298, 6.346, -16.427], [-10.401, 9.06, -16.435], [-7.275, 9.935, -16.423], [-2.831, 5.471, -16.369], [-8.583, 8.548, -14.934], [-3.312, 7.359, -14.927], [-7.726, 11.764, -14.918], [1.2, 2.903, -14.907], [-4.195, 4.118, -14.894], [-0.983, 4.953, -14.883], [-6.396, 6.386, -14.879], [-1.917, 1.917, -14.868], [-5.483, 9.494, -14.869], [0.142, 4.098, -12.947], [-8.82, 8.117, -12.662], [-3.16, 7.909, -12.666], [-11.371, 8.01, -12.626], [-4.635, 3.994, -12.599], [-8.014, 6.01, -11.569], [-0.042, 2.081, -11.484], [0.048, 5.992, -11.358], [-3.972, 6.002, -11.338], [-8.054, 10.049, -11.337], [-5.974, 9.935, -10.008], [-6.049, 6.122, -10.007], [1.945, 2.125, -9.968], [-1.974, 2.028, -9.95], [-1.964, 5.921, -9.917], [-10.026, 8.031, -8.631], [-2.011, 8.044, -8.608], [2.012, 4.061, -8.491], [-6.014, 8.03, -8.484], [-1.983, 3.98, -8.462], [-12.001, 8.022, -7.13], [-8.055, 8.036, -7.125], [-4.04, 4.019, -7.12], [-3.983, 8.029, -7.112], [0.019, 4.02, -7.058], [0.013, 1.992, -5.677], [-8.028, 6.028, -5.69], [-8.028, 10.036, -5.689], [-0.008, 6.04, -5.67], [-4.009, 6.023, -5.685], [-6.02, 10.033, -4.257], [-2.007, 6.02, -4.257], [-6.02, 6.02, -4.257], [2.007, 2.007, -4.257], [-2.007, 2.007, -4.257], [-10.033, 8.027, -2.838], [-2.007, 8.027, -2.838], [-6.02, 8.027, -2.838], [2.007, 4.013, -2.838], [-2.007, 4.013, -2.838], [-4.013, 8.027, -1.419], [0.0, 4.013, -1.419], [-4.013, 4.013, -1.419], [-8.027, 8.027, -1.419], [4.013, 4.013, -1.419], [-8.027, 6.02, 0.0], [0.0, 6.02, 0.0], [-4.013, 6.02, 0.0], [-8.027, 10.033, 0.0], [0.0, 2.007, 0.0], [-2.007, 6.02, 1.419], [2.007, 2.007, 1.419], [-2.007, 2.007, 1.419], [-6.02, 6.02, 1.419], [-6.02, 10.033, 1.419], [-2.007, 8.027, 2.838], [2.007, 4.013, 2.838], [-2.007, 4.013, 2.838], [-6.02, 8.027, 2.838], [-10.033, 8.027, 2.838], [0.0, 4.013, 4.257], [-8.027, 8.027, 4.257], [4.013, 4.013, 4.257], [-4.013, 4.013, 4.257], [-4.013, 8.027, 4.257], [-0.005, 6.016, 5.69], [-8.014, 10.023, 5.671], [-0.023, 2.018, 5.678], [-4.012, 6.017, 5.691], [-8.031, 6.023, 5.686], [2.004, 2.015, 7.057], [-6.027, 6.04, 7.112], [-6.024, 9.997, 7.12], [-2.006, 5.981, 7.125], [-2.021, 2.036, 7.131], [-10.083, 8.039, 8.461], [-2.019, 8.02, 8.484], [2.039, 4.006, 8.492], [-6.016, 8.01, 8.608], [-2.016, 4.009, 8.633], [-8.141, 8.052, 9.914], [0.005, 0.015, 9.95], [0.103, 3.934, 9.97], [-4.128, 4.041, 10.007], [-3.928, 7.982, 10.008], [-0.003, 5.974, 11.337], [-8.065, 6.045, 11.338], [-8.074, 10.061, 11.355], [0.054, 1.944, 11.485], [-4.044, 6.013, 11.567], [-6.059, 9.393, 12.599], [-2.042, 2.658, 12.627], [-1.936, 5.208, 12.661], [-6.157, 6.855, 12.666], [2.07, 2.133, 12.944], [-4.581, 4.537, 14.872], [-0.116, 0.076, 14.873], [-3.675, 7.636, 14.883], [-9.119, 9.039, 14.883], [-5.941, 9.838, 14.895], [0.871, 3.191, 14.908], [-2.308, 2.292, 14.92], [-6.715, 6.707, 14.929], [-1.51, 5.448, 14.936], [-8.602, 7.19, 16.369], [-0.124, 6.759, 16.423], [-0.999, 3.632, 16.436], [-7.726, 10.318, 16.428], [2.127, 4.518, 16.463], [-6.361, 4.936, 16.471], [-5.462, 8.077, 16.467], [-3.274, 5.856, 16.483], [1.197, 1.394, 16.497], [-6.816, 6.755, 18.037], [-5.91, 9.894, 18.031], [-1.45, 5.426, 18.048], [-9.029, 8.975, 18.037], [-2.338, 2.316, 18.048], [-4.578, 4.517, 18.061], [0.781, 3.201, 18.063], [3.895, 4.069, 18.064], [-3.686, 7.647, 18.072], [-5.484, 8.09, 19.656], [-6.372, 4.966, 19.663], [-7.703, 10.307, 19.65], [-8.597, 7.194, 19.643], [2.106, 4.525, 19.66], [1.217, 1.393, 19.658], [-0.121, 6.75, 19.657], [-1.014, 3.635, 19.656], [-3.247, 5.853, 19.662], [-3.687, 7.652, 21.255], [-4.577, 4.533, 21.259], [-5.909, 9.881, 21.255], [-6.803, 6.762, 21.256], [3.901, 4.081, 21.251], [-9.033, 8.985, 21.256], [-2.338, 2.306, 21.256], [0.783, 3.192, 21.252], [-1.453, 5.427, 21.259], [-5.475, 8.088, 22.87], [-6.375, 4.967, 22.862], [-7.703, 10.313, 22.849], [-8.592, 7.187, 22.856], [2.107, 4.524, 22.856], [1.21, 1.397, 22.85], [-0.118, 6.75, 22.852], [-1.007, 3.631, 22.856], [-3.25, 5.861, 22.854]]}, "structure_relaxed_in_r2scan": {"lattice_angstrom": [[4.013, 4.013, 0.0], [-12.04, 8.027, 0.0], [-2.629, 2.594, 42.38]], "species": ["P", "P", "P", "P", "P", "P", "P", "P", "P", "Mo", "Mo", "Mo", "Mo", "Mo", "Mo", "Mo", "Mo", "Mo", "P", "P", "P", "P", "P", "P", "P", "P", "P", "Ge", "Ge", "Ge", "Ge", "Ge", "Ge", "Ge", "Ge", "Ge", "Ge", "Ge", "Ge", "Ge", "Ge", "Ge", "Ge", "Ge", "Ge", "Ge", "Ge", "Ge", "Ge", "Ge", "Ge", "Ge", "Ge", "Ge", "Ge", "Ge", "Ge", "Ge", "Ge", "Ge", "Ge", "Ge", "Ge", "Ge", "Ge", "Ge", "Ge", "Ge", "Ge", "Ge", "Ge", "Ge", "Ge", "Ge", "Ge", "Ge", "Ge", "Ge", "Ge", "Ge", "Ge", "Ge", "Ge", "Ge", "Ge", "Ge", "Ge", "Ge", "Ge", "Ge", "Ge", "Ge", "Ge", "Ge", "Ge", "Ge", "Ge", "Ge", "Ge", "Ge", "Ge", "Ge", "Ge", "Ge", "Ge", "Ge", "Ge", "Ge", "Ge", "Ge", "Ge", "Ge", "Ge", "Ge", "Ge", "Ge", "Ge", "Ge", "Ge", "Ge", "Ge", "Ge", "P", "P", "P", "P", "P", "P", "P", "P", "P", "Mo", "Mo", "Mo", "Mo", "Mo", "Mo", "Mo", "Mo", "Mo", "P", "P", "P", "P", "P", "P", "P", "P", "P", "Mo", "Mo", "Mo", "Mo", "Mo", "Mo", "Mo", "Mo", "Mo", "P", "P", "P", "P", "P", "P", "P", "P", "P", "Mo", "Mo", "Mo", "Mo", "Mo", "Mo", "Mo", "Mo", "Mo"], "cartesian_positions_angstrom": [[-6.397, 6.397, -18.038], [-1.948, 1.932, -18.027], [1.198, 2.836, -18.012], [-5.508, 9.514, -18.022], [-7.712, 11.746, -17.995], [-1.058, 5.053, -17.986], [-8.616, 8.617, -17.991], [-4.163, 4.158, -17.982], [-3.285, 7.282, -17.995], [-0.622, 3.228, -16.443], [-8.183, 6.779, -16.43], [-5.979, 4.615, -16.428], [-5.107, 7.731, -16.426], [2.522, 4.186, -16.417], [0.293, 6.348, -16.386], [-10.421, 9.071, -16.376], [-7.279, 9.937, -16.384], [-2.86, 5.481, -16.334], [-8.588, 8.539, -14.888], [-3.337, 7.384, -14.885], [-7.738, 11.758, -14.87], [1.184, 2.937, -14.865], [-4.229, 4.118, -14.86], [-1.025, 4.963, -14.847], [-6.404, 6.388, -14.798], [-1.924, 1.914, -14.79], [-5.498, 9.492, -14.782], [0.086, 4.062, -12.926], [-8.826, 8.087, -12.617], [-3.168, 7.934, -12.619], [-11.358, 7.976, -12.583], [-4.655, 4.022, -12.566], [-8.018, 5.998, -11.518], [-0.04, 2.042, -11.456], [0.049, 5.996, -11.366], [-3.973, 6.018, -11.313], [-8.045, 10.017, -11.309], [-5.976, 9.92, -9.969], [-6.045, 6.123, -9.975], [1.96, 2.114, -9.947], [-1.982, 2.021, -9.937], [-1.962, 5.915, -9.908], [-10.032, 8.021, -8.622], [-2.003, 8.038, -8.607], [2.0, 4.051, -8.484], [-6.013, 8.023, -8.45], [-1.978, 3.979, -8.458], [-12.01, 8.022, -7.128], [-8.059, 8.034, -7.114], [-4.034, 4.013, -7.12], [-3.975, 8.019, -7.104], [0.015, 4.016, -7.051], [0.014, 1.989, -5.675], [-8.028, 6.022, -5.687], [-8.031, 10.036, -5.687], [-0.01, 6.035, -5.67], [-4.007, 6.015, -5.683], [-6.02, 10.033, -4.257], [-2.007, 6.02, -4.257], [-6.02, 6.02, -4.257], [2.007, 2.007, -4.257], [-2.007, 2.007, -4.257], [-10.033, 8.027, -2.838], [-2.007, 8.027, -2.838], [-6.02, 8.027, -2.838], [2.007, 4.013, -2.838], [-2.007, 4.013, -2.838], [-4.013, 8.027, -1.419], [0.0, 4.013, -1.419], [-4.013, 4.013, -1.419], [-8.027, 8.027, -1.419], [4.013, 4.013, -1.419], [-8.027, 6.02, 0.0], [0.0, 6.02, 0.0], [-4.013, 6.02, 0.0], [-8.027, 10.033, 0.0], [0.0, 2.007, 0.0], [-2.007, 6.02, 1.419], [2.007, 2.007, 1.419], [-2.007, 2.007, 1.419], [-6.02, 6.02, 1.419], [-6.02, 10.033, 1.419], [-2.007, 8.027, 2.838], [2.007, 4.013, 2.838], [-2.007, 4.013, 2.838], [-6.02, 8.027, 2.838], [-10.033, 8.027, 2.838], [0.0, 4.013, 4.257], [-8.027, 8.027, 4.257], [4.013, 4.013, 4.257], [-4.013, 4.013, 4.257], [-4.013, 8.027, 4.257], [-0.002, 6.015, 5.689], [-8.017, 10.023, 5.672], [-0.022, 2.02, 5.678], [-4.016, 6.018, 5.689], [-8.037, 6.026, 5.685], [2.003, 2.018, 7.058], [-6.033, 6.055, 7.109], [-6.027, 10.011, 7.126], [-2.006, 5.984, 7.119], [-2.018, 2.033, 7.134], [-10.078, 8.051, 8.466], [-2.021, 8.031, 8.457], [2.034, 4.003, 8.494], [-6.019, 8.027, 8.613], [-2.022, 4.01, 8.628], [-8.142, 8.066, 9.919], [0.004, 0.02, 9.95], [0.096, 3.962, 9.959], [-4.138, 4.052, 9.978], [-3.922, 7.998, 9.985], [-0.032, 5.997, 11.324], [-8.043, 6.055, 11.327], [-8.064, 10.076, 11.379], [0.022, 1.963, 11.472], [-4.051, 6.024, 11.529], [-6.026, 9.386, 12.583], [-2.074, 2.683, 12.601], [-1.964, 5.217, 12.634], [-6.128, 6.858, 12.638], [2.043, 2.095, 12.944], [-4.582, 4.531, 14.806], [-0.122, 0.076, 14.814], [-3.674, 7.636, 14.822], [-9.109, 9.004, 14.868], [-5.941, 9.811, 14.88], [0.901, 3.184, 14.888], [-2.315, 2.289, 14.891], [-6.69, 6.689, 14.906], [-1.519, 5.452, 14.909], [-8.595, 7.169, 16.356], [-0.125, 6.765, 16.407], [-0.991, 3.62, 16.4], [-7.724, 10.323, 16.409], [2.148, 4.523, 16.439], [-6.347, 4.919, 16.448], [-5.45, 8.063, 16.451], [-3.279, 5.859, 16.453], [1.193, 1.376, 16.464], [-6.798, 6.745, 18.018], [-5.907, 9.882, 18.009], [-1.446, 5.428, 18.019], [-9.024, 8.974, 18.01], [-2.333, 2.319, 18.021], [-4.565, 4.523, 18.044], [0.796, 3.199, 18.034], [3.906, 4.069, 18.05], [-3.669, 7.645, 18.06], [-5.477, 8.082, 19.617], [-6.364, 4.958, 19.624], [-7.697, 10.3, 19.606], [-8.589, 7.185, 19.596], [2.11, 4.523, 19.612], [1.222, 1.389, 19.612], [-0.112, 6.746, 19.613], [-1.005, 3.632, 19.607], [-3.238, 5.846, 19.624], [-3.68, 7.648, 21.21], [-4.568, 4.526, 21.21], [-5.898, 9.876, 21.2], [-6.794, 6.758, 21.205], [3.906, 4.078, 21.194], [-9.023, 8.979, 21.194], [-2.324, 2.306, 21.202], [0.791, 3.193, 21.197], [-1.436, 5.422, 21.207], [-5.473, 8.081, 22.808], [-6.373, 4.96, 22.798], [-7.7, 10.309, 22.779], [-8.589, 7.182, 22.787], [2.113, 4.518, 22.791], [1.214, 1.393, 22.78], [-0.108, 6.743, 22.791], [-0.998, 3.626, 22.798], [-3.242, 5.853, 22.791]]}}, {"contact_face": "(0001)", "contact_strains_percent": [5.3, 1.3], "area_angstrom2": 48.3, "formula": "Ge57Mo20P25", "electron_barrier_eV": 0.52, "hole_barrier_eV": 0.14, "interface_energy_J_per_m2": 1.16, "k_mesh": [6, 4, 1], "largest_force_eV_per_angstrom": 0.062, "relaxation_settled": true, "thickest_mixed_layer_angstrom": 0.0, "contact_atoms": 45, "contact_atoms_over_3.6_angstrom_from_the_semiconductors": 35, "structure_from_the_learned_potential": {"lattice_angstrom": [[4.013, 4.013, 0.0], [-8.027, 4.013, 0.0], [-2.354, -1.691, 42.18]], "species": ["P", "P", "P", "P", "P", "Mo", "Mo", "Mo", "Mo", "Mo", "P", "P", "P", "P", "P", "Ge", "Ge", "Ge", "Ge", "Ge", "Ge", "Ge", "Ge", "Ge", "Ge", "Ge", "Ge", "Ge", "Ge", "Ge", "Ge", "Ge", "Ge", "Ge", "Ge", "Ge", "Ge", "Ge", "Ge", "Ge", "Ge", "Ge", "Ge", "Ge", "Ge", "Ge", "Ge", "Ge", "Ge", "Ge", "Ge", "Ge", "Ge", "Ge", "Ge", "Ge", "Ge", "Ge", "Ge", "Ge", "Ge", "Ge", "Ge", "Ge", "Ge", "Ge", "Ge", "Ge", "Ge", "Ge", "Ge", "Ge", "P", "P", "P", "P", "P", "Mo", "Mo", "Mo", "Mo", "Mo", "P", "P", "P", "P", "P", "Mo", "Mo", "Mo", "Mo", "Mo", "P", "P", "P", "P", "P", "Mo", "Mo", "Mo", "Mo", "Mo"], "cartesian_positions_angstrom": [[-1.877, 5.828, -18.007], [-2.667, 2.63, -17.987], [-5.081, 5.026, -17.954], [0.556, 3.428, -17.936], [-0.249, 0.221, -17.919], [-4.536, 3.138, -16.444], [-1.34, 4.011, -16.413], [-3.708, 6.341, -16.379], [1.88, 4.81, -16.383], [1.102, 1.554, -16.313], [0.504, 3.494, -14.907], [-0.286, 0.167, -14.898], [-5.004, 4.924, -14.879], [-2.685, 2.744, -14.889], [-1.865, 5.82, -14.864], [-3.8, 4.098, -12.985], [0.773, 3.942, -12.634], [3.332, 4.012, -12.602], [-0.026, 6.069, -11.541], [-3.989, 5.993, -11.384], [0.009, 1.999, -11.332], [-1.971, 6.04, -9.992], [-2.062, 2.108, -9.995], [-5.992, 5.932, -9.926], [2.003, 4.034, -8.597], [-2.002, 4.059, -8.522], [-5.994, 3.975, -8.486], [3.996, 4.012, -7.125], [0.021, 4.021, -7.123], [-3.993, 4.021, -7.077], [-4.022, 6.034, -5.674], [0.001, 2.01, -5.693], [0.01, 6.016, -5.675], [-2.007, 2.007, -4.257], [-2.007, 6.02, -4.257], [-6.02, 6.02, -4.257], [-2.007, 4.013, -2.838], [-6.02, 4.013, -2.838], [2.007, 4.013, -2.838], [0.0, 0.0, -1.419], [0.0, 4.013, -1.419], [-4.013, 4.013, -1.419], [0.0, 2.007, 0.0], [0.0, 6.02, 0.0], [-4.013, 6.02, 0.0], [-2.007, 6.02, 1.419], [2.007, 2.007, 1.419], [-2.007, 2.007, 1.419], [-6.02, 4.013, 2.838], [2.007, 4.013, 2.838], [-2.007, 4.013, 2.838], [0.0, 4.013, 4.257], [-4.013, 4.013, 4.257], [-8.027, 4.013, 4.257], [0.007, 6.01, 5.674], [-4.025, 6.028, 5.676], [-0.004, 2.006, 5.694], [-2.008, 6.029, 7.075], [2.005, 2.017, 7.124], [-2.015, 1.978, 7.125], [-2.06, 4.026, 8.484], [-5.987, 4.004, 8.522], [2.014, 3.997, 8.598], [-0.104, 4.023, 9.924], [-3.926, 7.955, 9.995], [-4.008, 4.029, 9.992], [-0.027, 1.997, 11.332], [-0.043, 6.023, 11.382], [-3.984, 5.973, 11.54], [-2.025, 1.303, 12.605], [1.917, 2.758, 12.635], [-1.943, 6.21, 12.982], [-4.232, 4.138, 14.868], [-3.295, 7.33, 14.889], [-1.113, 5.012, 14.879], [-1.859, 1.704, 14.901], [1.466, 2.494, 14.909], [-0.472, 3.093, 16.314], [2.782, 3.87, 16.383], [-3.714, 2.297, 16.38], [-6.043, 4.663, 16.414], [-2.9, 5.484, 16.447], [-1.806, 1.745, 17.918], [1.4, 2.55, 17.935], [-1.015, 4.941, 17.954], [-3.41, 7.354, 17.988], [-4.226, 4.131, 18.005], [-3.665, 2.263, 19.52], [-0.458, 3.08, 19.5], [-6.094, 4.701, 19.535], [-2.871, 5.484, 19.543], [2.74, 3.898, 19.517], [-1.797, 1.738, 21.086], [1.402, 2.553, 21.092], [-4.228, 4.134, 21.089], [-1.002, 4.934, 21.088], [-3.428, 7.361, 21.09], [-3.662, 2.268, 22.645], [-0.451, 3.075, 22.663], [-6.099, 4.698, 22.66], [-2.878, 5.491, 22.638], [2.745, 3.891, 22.681]]}, "structure_relaxed_in_r2scan": {"lattice_angstrom": [[4.013, 4.013, 0.0], [-8.027, 4.013, 0.0], [-2.335, -1.715, 42.06]], "species": ["P", "P", "P", "P", "P", "Mo", "Mo", "Mo", "Mo", "Mo", "P", "P", "P", "P", "P", "Ge", "Ge", "Ge", "Ge", "Ge", "Ge", "Ge", "Ge", "Ge", "Ge", "Ge", "Ge", "Ge", "Ge", "Ge", "Ge", "Ge", "Ge", "Ge", "Ge", "Ge", "Ge", "Ge", "Ge", "Ge", "Ge", "Ge", "Ge", "Ge", "Ge", "Ge", "Ge", "Ge", "Ge", "Ge", "Ge", "Ge", "Ge", "Ge", "Ge", "Ge", "Ge", "Ge", "Ge", "Ge", "Ge", "Ge", "Ge", "Ge", "Ge", "Ge", "Ge", "Ge", "Ge", "Ge", "Ge", "Ge", "P", "P", "P", "P", "P", "Mo", "Mo", "Mo", "Mo", "Mo", "P", "P", "P", "P", "P", "Mo", "Mo", "Mo", "Mo", "Mo", "P", "P", "P", "P", "P", "Mo", "Mo", "Mo", "Mo", "Mo"], "cartesian_positions_angstrom": [[-1.893, 5.84, -17.977], [-2.681, 2.643, -17.954], [-5.095, 5.033, -17.923], [0.545, 3.439, -17.897], [-0.274, 0.228, -17.881], [-4.552, 3.152, -16.408], [-1.346, 4.038, -16.384], [-3.706, 6.352, -16.354], [1.863, 4.834, -16.338], [1.084, 1.561, -16.285], [0.49, 3.506, -14.886], [-0.295, 0.165, -14.875], [-5.024, 4.945, -14.861], [-2.702, 2.786, -14.862], [-1.868, 5.819, -14.806], [-3.836, 4.063, -12.986], [0.782, 3.926, -12.615], [3.332, 4.013, -12.586], [-0.01, 6.043, -11.523], [-3.967, 5.984, -11.391], [0.024, 1.99, -11.312], [-1.963, 6.033, -9.981], [-2.039, 2.103, -9.976], [-5.975, 5.912, -9.923], [2.011, 4.02, -8.609], [-2.005, 4.051, -8.512], [-5.98, 3.97, -8.477], [4.002, 4.006, -7.128], [0.027, 4.014, -7.128], [-3.989, 4.015, -7.067], [-4.021, 6.031, -5.675], [0.002, 2.005, -5.698], [0.012, 6.009, -5.678], [-2.007, 2.007, -4.257], [-2.007, 6.02, -4.257], [-6.02, 6.02, -4.257], [-2.007, 4.013, -2.838], [-6.02, 4.013, -2.838], [2.007, 4.013, -2.838], [0.0, 0.0, -1.419], [0.0, 4.013, -1.419], [-4.013, 4.013, -1.419], [0.0, 2.007, 0.0], [0.0, 6.02, 0.0], [-4.013, 6.02, 0.0], [-2.007, 6.02, 1.419], [2.007, 2.007, 1.419], [-2.007, 2.007, 1.419], [-6.02, 4.013, 2.838], [2.007, 4.013, 2.838], [-2.007, 4.013, 2.838], [0.0, 4.013, 4.257], [-4.013, 4.013, 4.257], [-8.027, 4.013, 4.257], [0.005, 6.011, 5.676], [-4.03, 6.031, 5.679], [-0.007, 2.007, 5.698], [-2.011, 6.039, 7.072], [2.0, 2.03, 7.132], [-2.021, 1.988, 7.131], [-2.061, 4.044, 8.48], [-5.994, 4.011, 8.517], [2.0, 4.012, 8.614], [-0.123, 4.049, 9.933], [-3.93, 7.985, 9.985], [-4.013, 4.046, 9.988], [-0.032, 2.019, 11.323], [-0.054, 6.058, 11.403], [-4.006, 6.0, 11.533], [-2.024, 1.315, 12.602], [1.901, 2.776, 12.633], [-1.976, 6.185, 13.003], [-4.237, 4.136, 14.83], [-3.252, 7.314, 14.884], [-1.098, 4.995, 14.883], [-1.863, 1.698, 14.895], [1.477, 2.481, 14.907], [-0.471, 3.079, 16.306], [2.805, 3.857, 16.357], [-3.705, 2.301, 16.375], [-6.02, 4.66, 16.407], [-2.891, 5.469, 16.431], [-1.803, 1.72, 17.904], [1.409, 2.54, 17.918], [-1.01, 4.926, 17.947], [-3.4, 7.338, 17.978], [-4.216, 4.114, 18.002], [-3.653, 2.254, 19.487], [-0.449, 3.069, 19.464], [-6.086, 4.695, 19.498], [-2.862, 5.477, 19.505], [2.751, 3.889, 19.482], [-1.79, 1.722, 21.041], [1.404, 2.542, 21.045], [-4.226, 4.119, 21.043], [-0.997, 4.917, 21.04], [-3.427, 7.348, 21.048], [-3.651, 2.261, 22.587], [-0.443, 3.068, 22.603], [-6.093, 4.694, 22.599], [-2.869, 5.484, 22.581], [2.75, 3.883, 22.622]]}}], "notes_on_the_results": {"notes": ["the search could add or remove atoms at the chemical potentials given, as if from a reservoir, and the interface energy includes what that gained; had the two crystals been their only source, with pure elements left over, the same cells would give 1.85 J/m², or less if those elements reacted in turn"]}, "run_times": ["structure search with the learned potential PET-MAD, 7 runs (102 to 207 atoms): 569 to 1,000 s each on 16 vCPUs (AMD EPYC).", "r²SCAN relaxation in our DFT code, 2 runs (102 to 176 atoms): 120 to 292 s each on 16 vCPUs (AMD EPYC).", "r²SCAN single point in our DFT code (176 atoms): 250 s on 60 vCPUs (AMD EPYC).", "r²SCAN single point in our DFT code (102 atoms): 172 s on 16 vCPUs (AMD EPYC)."]}